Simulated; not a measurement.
{"formula": "Ba2NpPuO6", "space_group": "C2/m", "property": "magnetic ordering temperature, exchange couplings and magnons", "method": {"name": "r²SCAN+U (U = 1 eV on Np and 1 eV on Pu) fit to collinear orders' energies, with a classical Monte Carlo", "program": "The DFT code and UppASD 6.0.2", "known_error": "Our tests had too few crystals with such spins to give its error."}, "notes": ["Because of the f moments of Np and Pu, none of the figures below is given as a value.", "The couplings are from the energies of collinear orders, with the relaxed crystal held. 26 runs were made, in cells of up to 40 atoms. The k-meshes have 16 to 36 points.", "The Curie–Weiss temperature is much rougher than an ordering temperature, and can have the wrong sign where couplings compete.", "With a U the couplings and magnons may still be too strong. Classical spins order too low, which can hide that in the temperature.", "The remaining notes are on the crystal's structure and ground state.", "The ground state's moments on neptunium and plutonium are the spins alone, without the orbital moments that spin–orbit coupling brings. The real moments on neptunium and plutonium, and their order, may be quite different, or they may vanish.", "An order of f orbitals can distort a crystal far more here than it really does.", "r²SCAN+U can choose the wrong magnetic order, or give one to a crystal that really has none."], "structure": {"cell": {"a": 10.746, "b": 6.198, "c": 6.266, "beta": 125.4}, "sites": [["Ba", "4i", 0.2512, 0, 0.7614], ["Np", "2a", 0, 0, 0], ["Pu", "2d", 0, 0.5, 0.5], ["O", "4i", 0.2501, 0, 0.3302], ["O", "8j", 0.0463, 0.2514, 0.7966]], "relaxed_in": "r²SCAN+U (U = 1 eV on Np and 1 eV on Pu)", "starting_structure": "a calculated one from the Alexandria database"}, "values": {"neel_temperature_K": null}, "ground_state": {"method": "r²SCAN+U", "program": "dft", "energy_above_hull_meV_per_atom": 1, "magnetic_order": "antiferromagnetic"}, "notes_on_the_results": {"notes": ["They are fitted to E = −Σ J e·e over pairs of unit vectors, so a positive J favours parallel spins. There are 16 couplings, out to 8.8 Å, which take in those of longer bonds. Of the couplings, 5 are too small to tell from none, and taken as none. The fit has no separate term for one bond within that reach, at 7.66 Å, so its coupling is either missing or taken in by others. The fit misses the energies by 0.01 meV per spin, where those energies span 10 meV per spin. The spins are Np 3.0 and Pu 4.0 μB, by the orders' net moments. Spin–orbit coupling is left out, and the functional describes the f moments of Np and Pu badly, so what follows may be far from the truth.", "The chief couplings in meV, each with the first atom's number of such neighbours and how their spins lie: Np–Pu +1.81 (2 at 4.38 Å, parallel), −1.60 (4 at 4.41 Å, opposed); Np–Np −0.19 (2 at 6.20 Å, parallel), +0.02 (4 at 6.22 Å, opposed), −0.18 (2 at 6.27 Å, parallel), +0.08 (4 at 8.81 Å, parallel); Pu–Pu −0.19 (2 at 6.20 Å, parallel), +0.05 (4 at 6.20 Å, opposed), +0.08 (4 at 6.22 Å, opposed), +0.08 (2 at 8.76 Å, parallel), −0.03 (4 at 8.81 Å, parallel).", "All of one atom's couplings add up to: Np +9.52, Pu +9.17 meV. In such a sum each counts as positive where it favours this order. In the model, parallel spins lie 6.1 meV per spin above this order, with the structure held.", "In the model this order is stable against every small turn, so no spiral, canting or other order lies lower.", "In a classical Monte Carlo (UppASD) it orders at 25 K, against 36 K in mean field. The Curie–Weiss temperature is −10 K for these classical spins.", "Magnons, by UppASD's linear spin-wave theory without anisotropy: their band is 7.9 meV wide, and long waves travel at 1.7 km/s in the fastest direction and 1.4 in the slowest.", "With the same couplings, quantum spins that all had one S would have mean-field and Curie–Weiss temperatures (S + 1)/S times as large as these classical ones. But the model's moments differ in size, and if the real spins do too, no such factor holds.", "The remaining notes are on the crystal's structure and ground state.", "The crystal's relaxation began in space group Fm-3m with 10 atoms in the primitive cell, and didn't keep that symmetry."]}, "run_times": {"this_property": ["r²SCAN+U single point, 5 runs (20 atoms, 36 k-points, spin-polarised): 2.1 to 3.0 min each on 4 vCPUs (Intel Xeon), summing to 13 min.", "r²SCAN+U single point, 21 runs (40 atoms, spin-polarised): from 49 s (18 k-points) to 3.6 min (16 k-points) on 16 vCPUs, summing to 37 min.", "UppASD, classical Heisenberg Monte Carlo temperature scan with the model's ground state and spin waves (4 spins and 40 couplings per cell, supercells of some thousands of spins): 16 s on 16 vCPUs (Intel Xeon).", "Together these used 11 vCPU-hours."]}}